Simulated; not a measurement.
{"formula": "ScFe4Sn6", "space_group": "I-42m", "property": "magnetocrystalline anisotropy and orbital moments", "method": {"name": "r²SCAN with spin–orbit coupling, in the projected form, by second variation, summed by tetrahedra, without the spins' canting", "program": "dft", "known_error": "On 20 ferromagnetic metals in our tests, given their measured structures and orders, it had the measured easy direction for 16 and the anisotropy constant within a factor of two for 10, but another order can reverse its sign. r²SCAN has no unique form for spins that can tilt. On 60 random magnets with small cells, in the DFT code but with smearing, older PAW data and coarser k-meshes, the spin–orbit part in its multicollinear form, which we trust less, differed from the projected form's by a median of 21%, and had the other sign for 6."}, "notes": ["These values belong to the calculated collinear order, which may well not be the real one, and another order would have others.", "The anisotropy is for 0 K, and includes the dipolar energy. We haven't tested the orbital moments against measurements.", "An element's sites are numbered as they come in the structure.", "The remaining notes are on the crystal's structure and ground state.", "r²SCAN puts the magnetic metals Cr, Fe and Co too low in energy beside many of their compounds, so one that has been made can seem unstable, most of all where that element is among its competing phases. r²SCAN puts grey tin, the reference for Sn, about 0.1 eV per atom too far below white tin, the metal (against the real difference in Mehl et al., arXiv:2010.07168). So a metal's formation energy can be about 0.1 eV too high for each Sn atom, as our fit to measured intermetallics also finds, with a wide scatter. That changes its energy above the hull only where elemental Sn is a competing phase.", "r²SCAN can give a metal moments that are too large, or that the real one lacks, and can choose the wrong order."], "structure": {"cell": {"a": 6.805, "c": 9.517}, "sites": [["Sc", "2a", 0, 0, 0], ["Fe", "8i", 0.1578, 0.1578, 0.4414], ["Sn", "4c", 0, 0.5, 0], ["Sn", "8i", 0.1763, 0.1763, 0.7248]], "relaxed_in": "r²SCAN", "starting_structure": "a calculated one from the Alexandria database"}, "values": {"anisotropy_constant_MJ_per_m3": -0.84, "anisotropy_energy_meV_per_magnetic_atom": -0.29, "easy_plane_at_right_angles_to": "c", "direction_is_clear_of_the_k_point_error": true, "field_that_turns_it_out_of_the_plane_T": 4.4, "spin_magnetisation_T": 0.48, "orbital_moments_μB": {"spins along c": {"Sc": 0.0, "Fe": 0.062, "Sn1": 0.001, "Sn2": 0.003}, "spins along a": {"Sc": 0.007, "Fe": 0.075, "Sn1": 0.003, "Sn2": 0.0}}}, "ground_state": {"method": "r²SCAN", "program": "dft", "energy_above_hull_meV_per_atom": 180, "magnetic_order": "ferromagnetic"}, "notes_on_the_results": {"notes": ["Spin–orbit coupling is added to the collinear state by second variation. In r²SCAN the spin moments within atomic spheres are Fe 2.48, Sn2 −0.04 μB.", "The spins lie in the plane at right angles to c. Along c they cost 0.290 meV per magnetic atom more, so K = −0.84 MJ/m³, to within about 0.04 from the k-points and how they are summed.", "In meV per magnetic atom, the energy along a less that along c is made of −0.257 from spin–orbit coupling in second variation with smearing, −0.015 from removing the smearing and −0.018 from the dipolar fields between the atoms (without a sample's shape). Half the change in each element's spin–orbit energy is Sc −0.005, Fe −0.106, Sn −0.153. That splits what two elements cause together equally between them, and would add up to the first part if second order were exact.", "Orbital moments are means over a site's atoms, projected on orthogonalised (Löwdin) atomic orbitals, in second variation, and positive where parallel to the atom's spin.", "As a magnet it has no easy axis, and so no magnetic hardness.", "The dipolar part is summed over the spin density of the run without spin–orbit coupling. It leaves out each atom's field on itself, taking an atom to be all the points that lie nearest to it. With touching spheres as the atoms, it would be −0.017 meV per magnetic atom, in place of −0.018.", "In its projected form, r²SCAN sees the spin density only along the direction that is being tested, so a tilt of the spins away from that direction has no exchange field. Symmetry lets the spins cant when they lie along some of these directions. The projected form leaves out the energy of that canting, which can exceed the whole anisotropy, and reverse its sign.", "The finest k-mesh has 1,536 points. The directions' energies are summed on it by tetrahedra, which have no smearing but converge more slowly with the k-mesh. The density, the spin and orbital moments and the elements' shares have a Gaussian smearing of 0.1 eV. The PAW data and the cutoff, of 561 eV, are the defaults of the DFT code."]}, "run_times": {"this_property": ["r²SCAN single point (11 atoms, 192 k-points, spin-polarised): 89 s on 4 vCPUs (Intel Xeon).", "NumPy and SciPy, dipolar sum over the spin density: 19 s on 4 vCPUs (Intel Xeon).", "r²SCAN single point with force-theorem magnetic anisotropy, continued from the converged state, 2 runs (11 atoms, 192 k-points, spin-polarised): 4.3 min and 14 min (1,536-point k-mesh for the non-self-consistent bands) on 4 vCPUs (Intel Xeon).", "Together these used 79 vCPU-minutes."]}}